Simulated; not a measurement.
{"formula": "Cd3ZnTe4", "space_group": "I-42m", "property": "doping limits", "method": {"name": "r²SCAN+rVV10 supercells of the charged native defects, at one k-point, corrected for their size, and set against HSE06's band edges", "program": "VASP 6.6.1, with our DFT code for the band edges and the permittivity, and pydefect 0.10.1 for the correction", "known_error": "Where two crystals' limits differed by 0.75 eV or more, the one with the lower value had reached the higher measured carrier density in 26 of 26 p-type pairs, mostly against three oxides, and 36 of 47 n-type ones, and in wide gaps the limits can be too hopeful by 0.7 eV or more."}, "notes": ["The limits are from vacancies of Cd, Zn and Te; interstitial Cd, Zn and Te; the antisites Te on Cd, Te on Zn, Cd on Te and Zn on Te. Net charges are in brackets, with any spin. With its electrons paired, each is taken at its usual charges, or, if it has none, at growing charges of both signs, up to one that is too great for it, and beyond 4 only as far as its ions' full charges lead. Unpaired electrons are tried where one of those states has a level for them. A listed state needn't be the defect's stable one anywhere in the gap, and at a high charge may include carriers that the host traps beside it. The supercell has 48 atoms, and its images lie 12.0 Å apart. There, at one mean-value k-point, away from Γ, VASP relaxed 53 defect structures with PBEsol, and then, with r²SCAN+rVV10, each defect's best at each charge that it held. A relaxation stops, often at its first step in the second functional, once it is predicted to gain under 4 meV more in the first or 8 meV in the second, and that gain is counted. One that runs out of steps may have up to 50 meV left. The size correction (after Kumagai and Oba) uses a static permittivity of 10.4 to 10.5 by axis.", "A limit is the Fermi level at which the first of these native defects costs nothing, and says nothing of whether a dopant dissolves or is shallow.", "The remaining notes are on the crystal's structure and ground state.", "The gap in r²SCAN+rVV10 is typically 20 to 30% too narrow, by our tests.", "With spin–orbit coupling a gap in r²SCAN+rVV10 is usually too narrow, so it needn't be nearer the real one than the gap without."], "caution": "Some of these results are doubtful; see the notes after them.", "values": {"host_band_gap_eV": 1.71, "p_type_limit_above_valence_band_eV": -0.35, "n_type_limit_below_conduction_band_eV": -0.1, "growth_for_these_limits": "the best for each doping"}, "structure": {"cell": {"a": 6.409, "c": 12.79}, "sites": [["Cd", "2a", 0, 0, 0], ["Cd", "4d", 0, 0.5, 0.25], ["Zn", "2b", 0, 0, 0.5], ["Te", "8i", 0.2377, 0.2377, 0.3803]], "relaxed_in": "r²SCAN+rVV10", "starting_structure": "a calculated one from the Alexandria database"}, "ground_state": {"method": "r²SCAN+rVV10", "program": "our DFT code", "energy_above_hull_meV_per_atom": 4, "magnetic_order": "none"}, "notes_on_the_results": {"notes": ["Aligned by the mean electrostatic potential, HSE06's valence-band top lies 0.23 eV below r²SCAN+rVV10's, and its conduction-band bottom 0.19 eV above r²SCAN+rVV10's, whose gap is 1.29 eV with the supercell's settings. These values leave out spin–orbit coupling, which narrows the ground state's gap by 0.27 eV. The chemical potentials are bounded by the crystal's competing phases, calculated in our DFT code with r²SCAN+rVV10 at 0 K. Any lower form of its own formula is ignored. These energies put the crystal 4 meV per atom above its competing phases of other formulas, which is within the functional's error, so it is taken as level with them, which narrows the chemical potentials' range or fixes them.", "p-type limit: −0.35 eV, counted from the valence-band top into the gap, and so inside the band. Only with the Fermi level there would interstitial Cd (2+) cost nothing. This is with chemical potentials, counted from the elements at 0 K, of −1.03 eV for Cd, −1.07 eV for Zn and 0.00 eV for Te, in equilibrium with elemental Te, solid CdTe from the Materials Project and solid ZnTe from the Materials Project.", "In that growth, with the Fermi level at the valence-band top, the formation energies, in the order in which the donors would pin it, are 0.71 eV for interstitial Cd (2+), 0.73 eV for interstitial Zn (2+), 0.91 eV for Te on Cd (2+), 0.95 eV for Te on Zn (2+), 1.36 eV for the Te vacancy (2+), 3.24 eV for Zn on Te (4+), 0.97 eV for Te on Cd (+, spin 1/2), 1.09 eV for Te on Zn (+, spin 1/2), 3.46 eV for Zn on Te (3+, spin 1/2), 2.47 eV for Cd on Te (2+), 3.06 eV for Zn on Te (2+), 1.90 eV for interstitial Cd (+, spin 1/2), 1.97 eV for interstitial Zn (+, spin 1/2), 3.37 eV for Cd on Te (+, spin 1/2) and 3.75 eV for Zn on Te (+, spin 1/2). Where a defect costs more at a greater charge, by these energies it never takes that charge with the Fermi level in the gap. Interstitial Cd (2+) has 4 Te at 2.87 Å, 5 Cd at 3.23 to 3.34 Å and 1 Zn at 3.41 Å.", "n-type limit: −0.10 eV, counted from the conduction-band bottom into the gap, and so inside the band. Only with the Fermi level there would the Zn vacancy (2−) cost nothing. By HSE06's edges that is too near the edge to tell whether n-type doping is hindered. This is with chemical potentials, counted from the elements at 0 K, of 0.00 eV for Cd, −0.03 eV for Zn and −1.03 eV for Te, in equilibrium with elemental Cd, solid CdTe from the Materials Project and solid ZnTe from the Materials Project.", "In that growth, with the Fermi level at the conduction-band bottom, the formation energies, in the order in which the acceptors would pin it, are 0.20 eV for the Zn vacancy (2−), 0.28 eV for the Cd vacancy (2−), 1.36 eV for the Te vacancy (2−), 2.21 eV for the Te vacancy (3−, spin 1/2), 4.00 eV for Zn on Te (4−), 2.00 eV for Zn on Te (2−), 4.09 eV for Cd on Te (4−), 3.07 eV for Zn on Te (3−, spin 1/2), 2.08 eV for Cd on Te (2−), 3.14 eV for Cd on Te (3−, spin 1/2), 1.46 eV for the Zn vacancy (−, spin 1/2), 1.57 eV for the Cd vacancy (−, spin 1/2), 1.68 eV for the Te vacancy (−, spin 1/2), 3.69 eV for interstitial Te (2−), 1.86 eV for Cd on Te (−, spin 1/2), 1.97 eV for Zn on Te (−, spin 1/2) and 3.80 eV for interstitial Te (−, spin 1/2). Where a defect costs more at a greater charge, by these energies it never takes that charge with the Fermi level in the gap. Around the Zn vacancy (2−), its 4 nearest Te (at first 2.64 Å away) move about 0.2 Å inwards.", "Te on Cd (4+), Te on Cd (3+), Te on Zn (4+), Te on Zn (3+), Cd on Te (4+) and Cd on Te (3+) are left out, since each doesn't hold that charge here, and takes electrons from the valence band or from distant atoms. Whether a defect holds a charge was tested only in PBEsol or r²SCAN, so a state that is left out might be held with the Fermi level between r²SCAN's band edge and HSE06's. The p-type limit lies beyond r²SCAN's own band edge, so such a state could pin the Fermi level sooner. A hole or an electron in a wide orbital that is made of a band's own states is taken to move with that band's edge from r²SCAN to HSE06. The formation energies above include that change, which is 0.23 eV for the Cd vacancy (−, spin 1/2) and 0.23 eV for the Zn vacancy (−, spin 1/2)."]}, "run_times": {"this_property": ["Our DFT code, r²SCAN single point, 2 runs (8 atoms): 5 s (32 k-points) and 12 s (147 k-points) on 4 vCPUs (Intel Xeon).", "Our DFT code, r²SCAN single point with band energies, 3 runs (8 atoms): from 6 s (32 k-points, bands at 3 k-points) to 19 s (32 k-points, bands at 39 k-points) on 4 vCPUs, summing to 40 s.", "Our DFT code, HSE06 single point (8 atoms, 75 k-points): 46 s on 16 vCPUs (Intel Xeon).", "Our DFT code, r²SCAN DFPT Γ-point phonons, permittivity and Born charges with their ground state (8 atoms, 5×5×5 k-mesh, 7×7×7 k-mesh for the density and further k-points of its own for the field's response): 4.1 min on 4 vCPUs (Intel Xeon 6975P-C).", "pydefect, finite-size charge corrections, 85 runs: 2 to 3 s each on 4 vCPUs (Intel Xeon), summing to 2.9 min.", "Its runs, timed or not, include those on the perfect crystal, and any on an element, but not those behind its hull of competing phases."]}}